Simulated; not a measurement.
{"formula": "Ac3Pt4Si2", "space_group": "C2/m", "property": "orbital make-up of the electronic states", "method": {"name": "r²SCAN, with Löwdin's projections of the states", "program": "our DFT code", "known_error": "In our tests on 61 crystals, our DFT code and VASP agreed within 0.05 eV on a centre and 1 point on a share nine times in ten, but another choice of orbitals often changes a share by 10 to 60% of itself, and typically moves a centre by 0.1 eV, or by 0.3 for an early metal's d and 0.7 for a metal's p."}, "notes": ["Our DFT code projects the states on free atoms' orbitals, made orthogonal by Löwdin's method, and our own script averages over energy, so counts and shares are approximate.", "A shell's centre is the mean energy of the middle 80% of its filled states, over all its element's atoms, and its marks are the means around their 10% and 90% points. Its count includes its share of the bonds, so a formally empty shell has one too.", "Energies are from the Fermi level, and states are counted down to −12 eV, or −17 for Ac 6d and Si 3p. A shell may have gaps between its marks, so its centre is a mean and needn't be a level. Weight in a distant band can pull a mark far out, and the centre too.", "Densities of states are of both spins, and are converged to about 5%, except beside narrow peaks and in dips. Those at the Fermi level are averaged over about 0.1 eV, so beside a steep edge they take in its tail.", "The rest of the states lies in shells that aren't named, such as most elements' outer s, or in no orbital, as between the atoms. Most metals' empty p shells aren't projected on, so their neighbours' counts and shares take in part of that weight.", "The d shell of Ac is wide enough to take in part of the neighbours' states, so its weight in the filled states and at the Fermi level can be too high.", "The f shell of Ac is empty in the free atom, so its count is mixed in from other states, and its weight in the filled states and at the Fermi level depends much on the projection.", "These states are calculated without spin–orbit coupling, which would split Pt 5d."], "values": {"filled_shells": {"Ac 6d": {"electrons_per_atom": 2.1, "centre_eV": -3.0, "lower_mark_eV": -7.2, "upper_mark_eV": -0.4}, "Ac 5f": {"electrons_per_atom": 0.4, "centre_eV": -2.85, "lower_mark_eV": -6.4, "upper_mark_eV": -0.4}, "Pt 5d": {"electrons_per_atom": 8.9, "centre_eV": -3.45, "lower_mark_eV": -4.8, "upper_mark_eV": -1.8}, "Si 3p": {"electrons_per_atom": 2.8, "centre_eV": -3.19, "lower_mark_eV": -6.8, "upper_mark_eV": -0.4}}, "states_at_the_fermi_level_per_eV_per_atom": 0.55, "mean_states_per_eV_per_atom_in_ranges_from_the_fermi_level": {"−1.5 to 0 eV": 0.54, "−0.3 to 0 eV": 0.62, "0 to 0.3 eV": 0.56, "0 to 1.5 eV": 0.63}, "shares_at_the_fermi_level_percent": {"Ac 6d": 32, "Si 3p": 26, "Pt 5d": 20, "Ac 5f": 6, "the rest": 15}, "states_at_the_fermi_level_per_eV_per_atom_of_its_element": {"Ac 6d": 0.53, "Ac 5f": 0.11, "Pt 5d": 0.25, "Si 3p": 0.65}}, "structure": {"cell": {"a": 11.681, "b": 4.308, "c": 8.791, "beta": 101.4}, "sites": [["Ac", "2a", 0, 0, 0], ["Ac", "4i", 0.3339, 0, 0.3292], ["Pt", "4i", 0.0604, 0, 0.3768], ["Pt", "4i", 0.2876, 0, 0.9239], ["Si", "4i", 0.3912, 0, 0.7146]], "relaxed_in": "r²SCAN", "starting_structure": "a calculated one from the Alexandria database"}, "ground_state": {"method": "r²SCAN", "program": "our DFT code", "energy_above_hull_meV_per_atom": 18, "magnetic_order": "none"}, "notes_on_the_results": {"notes": ["Within 1.5 eV of the Fermi level the density of states, per eV and atom and averaged over about 0.1 eV, is highest (0.82) at +0.95 eV. Within 1.5 eV of the Fermi level it is lowest (0.31) at −1.25 eV."]}, "run_times": {"this_property": ["Our DFT code, r²SCAN single point with density of states (9 atoms, 324 k-points, 2,048-point k-mesh for the density of states): 90 s on 16 vCPUs (Intel Xeon)."]}}